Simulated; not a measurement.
{"subject": "A step of wet etching: the Ge–O bond of GeF₃–OSiH₃, attacked in water by HF with H₃O⁺, with 3 further water molecules", "context": "The cluster is a free molecule that stands for one site of SiGe's oxide, with no lattice to hold it. The etchant is met in acidified HF. Clusters and etchants are crossed systematically, so this needn't be a workable etch, and one step's rate isn't a film's etch rate.", "cluster_smiles": "[F][Ge:1]([F])([F])[O:2][SiH3]", "etchant_smiles": "[FH:3].[OH3+]", "numbered_atoms": "1 is the centre, 2 leaves it, and 3 or an atom like it attacks. Protons on N, O, S and halogens are free to move, so the names are of the starting forms.", "total_charge": 1, "method": {"search": "A learned potential (OrbMol-v2), with a correction for the solvent that we fitted to DFT, searched at random for the complexes, intermediates and saddles, with protons passing directly or by way of the other molecules. It kept only paths on which the named etchant breaks the named bond, though a water may bind the centre too, and which leave the cluster's other bonds whole. So an attack by another of the molecules, on another bond or on a capping group may be faster. Most of that search ran on a quicker network that we taught to copy the potential, which then refined the lowest. All structures are closed shells, so no path by way of radicals, or of the solid's own electrons and holes, was searched.", "structures_and_vibrations": "B3LYP-D4 in PySCF, in a C-PCM continuum of water with SMD's radii (but at least 2 Å for metals), then converged the lowest candidates, followed each saddle downhill to both its ends by relaxations in short steps, and gave the vibrations, by differences of its forces. Its basis is def2-SVP on H to F, and def2-TZVP on heavier atoms without the main groups' f functions, with diffuse functions on N, chalcogens and halogens. Every structure, vibration and energy here is from DFT or beyond. ", "energies": "Final energies are single points by PySCF, in the def2-TZVPD basis with density fitting, in SMD's continuum of water at 25 °C, with SMD18's radii for Br and I and at least 2 Å for each metal. Elements past Kr have def2's scalar-relativistic core potentials, and there is no other relativity, no spin–orbit coupling and no counterpoise correction. The second continuum is C-PCM, with 1.2 times the van der Waals radii (1.32 Å for H, and at least 2.4 Å for metals) and no surface tensions. The values in a vacuum are on the same structures. There most ions with two or more negative charges don't bind their last electrons, which only the basis holds in. CCSD(T) is a composite estimate of its basis limit in a vacuum, with ωB97M-V's solvation energy added: Hartree–Fock in quadruple zeta, MP2's correlation extrapolated from triple and quadruple zeta (both by PySCF), and Psi4's DLPNO-CCSD(T) less its local MP2 in triple zeta, with its normal cut-offs, but for a tight one on pairs and looser ones on triples. The bases are jun-cc-pV(n+d)Z for H, B to F and Al to Cl, cc-pwCVnZ for the d block, and aug-cc-pwCVnZ less its highest diffuse shell for the heavier p block, with core potentials from Cu on. The d block's outer cores and the heavier p block's d shells are correlated, and other cores are frozen. On 14 small reactions of ours, the local approximation was 0.014 eV (0.6% of their mean size) from canonical CCSD(T) on average, and at most 0.04 eV (3%), and bound every complex a little too weakly.", "charges_and_bond_orders": "Charges, Wiberg's bond orders (both in intrinsic atomic orbitals) and frontier levels are ωB97M-V's in SMD. Atoms are numbered by their lines in that point's own structure, and angles are in degrees.", "free_energies": "A free energy adds to each method's energy the zero-point and thermal terms of a rigid rotor and harmonic oscillator, with Grimme's free-rotor entropy for soft modes, at 1 mol/L. Each state is the lowest arrangement that was found for it, with no symmetry number or entropy of conformers, so values are for one bond. Changes of conformer and of hydrogen bonds, the moves of protons away from an intermediate's centre or within the reactants' and products' complexes, and a metal's uptake of water are all taken to be fast.", "barriers_and_rates": "The barrier is the largest rise in free energy along the path, from the separate reactants, their complex, or any intermediate that is reached before that rise's top. B3LYP-D4, with estimated thermal terms, judges which minima off the path are so reached. But where such a minimum seemed deep enough to raise the barrier, and its way in lay within about 30 kJ/mol of that top, ωB97M-V at 25 °C settles it for all methods. Every method's barrier is along the path that is lowest by ωB97M-V, which needn't be its own lowest. Rates are Eyring's, with no tunnelling or recrossing. The continuum is that of pure water at 25 °C at every temperature, which is a rough stand-in for a hot or concentrated bath, and its own entropy is counted in the energy. Bringing molecules together costs a gas's entropy here, so a barrier from the separate reactants probably grows too fast with temperature, by roughly 15 kJ/mol in 100 K, and these rates give no reliable activation energy."}, "known_errors": "These calculations missed their check against measurements, in every method. On 31 measured rates of molecules in water, ωB97M-V's barriers are 13 kJ/mol (17%) off on average, which is over a hundredfold in rate. It orders 49 of 53 clearly different pairs of molecules' rates rightly, but its differences are about as far off as the measured ones are large. Against 19 etch rates of Si, Ge and their compounds, each taken as one site's barrier, it's 27 kJ/mol (30%) off, and orders only 16 of 21 clear pairs rightly, so it doesn't predict selectivities. Its 22 activation energies are 30 kJ/mol (51%) too low on average. No molecule tested an oxidation, fluoride's attack on Si, or any bond of Si or Ge but Si–O, and nothing tested HfO₂, ZrO₂, a low-k film or any III–V compound but AlN. In our own tests, three new searches in place of the one, with an earlier and less thorough way of following them up, moved 102 barriers by 4 kJ/mol (6%) on average, 13 of them by over 10, and by at most 26. Converging and vibrating the structures again in a triple-zeta basis on every atom moved 21 smaller cases' barriers by 1.2 kJ/mol (1.4%) on average, and by at most 4. The forces leave out the grid's response. Adding it, on a finer grid, moved 34 structures' free energies by 0.3 kJ/mol on average (0.4% of a typical barrier), and by at most 3.", "separate_reactants": {"about": "The zero of every level is the cluster alone at 1 mol/L, and the etchant together with its waters at 1 mol/L, each in the continuum. That leaves out the coming together of HF and H₃O⁺ from a dilute bath, whose free energy is +21 kJ/mol by ωB97M-V at 1 mol/L, from three waters round each.", "cluster": {"centre": "Ge2", "centre's_charge": 2.02, "centre's_neighbours": [{"atoms": "Ge2–O5", "group": "O(Si), which leaves", "length_ang": 1.712, "bond_order": 0.84, "charge": -0.96, "hydrogen_bonds_accepted": 0}, {"atoms": "Ge2–F1", "group": "F", "length_ang": 1.731, "bond_order": 0.68, "charge": -0.54, "hydrogen_bonds_accepted": 0, "angle_from_the_leaving_atom": 114}, {"atoms": "Ge2–F3", "group": "F", "length_ang": 1.728, "bond_order": 0.68, "charge": -0.54, "hydrogen_bonds_accepted": 0, "angle_from_the_leaving_atom": 111}, {"atoms": "Ge2–F4", "group": "F", "length_ang": 1.729, "bond_order": 0.68, "charge": -0.54, "hydrogen_bonds_accepted": 0, "angle_from_the_leaving_atom": 112}], "highest_filled_eV": -11.605, "lowest_empty_eV": 0.129, "imaginary_modes_counted_as_real_per_cm": ["8i"]}, "etchant_with_its_waters": {"molecules": "HF + H₃O⁺ + 3 H₂O", "highest_filled_eV": -12.274, "imaginary_modes_counted_as_real_per_cm": ["30i"]}}, "mechanism": "associative: the centre takes a new group, and the bond breaks afterwards", "lowest_path_found": [{"point": "held point 1", "what": "No lower saddle was found for this part, in which Ge2–F7 forms and H15 moves from F7 to O9. In its place this is the structure relaxed with Ge2–F7 held apart, from which DFT falls to the bonded side when it's let go.", "force_left_on_that_bond_eV_per_ang": 0.03, "free_energy_at_25_C_kJ_per_mol": {"ωB97M-V": 30.7, "PBE0-D3(BJ)": 34.8, "r²SCAN-D4": 30.4, "LC-ωPBE-D3(BJ)": 34.5, "ωB97M-V in C-PCM": 44.4}, "energy_without_thermal_terms_by_ωB97M-V_kJ_per_mol": -31.3, "centre": "Ge2", "centre's_charge": 2.0, "centre's_neighbours": [{"atoms": "Ge2–O5", "group": "O(Si), which leaves", "length_ang": 1.719, "bond_order": 0.83, "charge": -0.95, "hydrogen_bonds_accepted": 1}, {"atoms": "Ge2–F1", "group": "F", "length_ang": 1.73, "bond_order": 0.68, "charge": -0.54, "hydrogen_bonds_accepted": 0, "angle_from_the_leaving_atom": 111}, {"atoms": "Ge2–F3", "group": "F", "length_ang": 1.725, "bond_order": 0.68, "charge": -0.53, "hydrogen_bonds_accepted": 0, "angle_from_the_leaving_atom": 112}, {"atoms": "Ge2–F4", "group": "F", "length_ang": 1.729, "bond_order": 0.68, "charge": -0.53, "hydrogen_bonds_accepted": 0, "angle_from_the_leaving_atom": 114}, {"atoms": "Ge2–F7", "group": "FH", "length_ang": 3.369, "bond_order": 0, "charge": -0.55, "hydrogen_bonds_accepted": 1, "angle_from_the_leaving_atom": 68}]}, {"point": "intermediate 1", "what": "an adduct", "molecules": "GeSiH₃OF₄⁻ + 2 H₃O⁺ + 2 H₂O", "free_energy_at_25_C_kJ_per_mol": {"ωB97M-V": -5.1, "PBE0-D3(BJ)": 3.5, "r²SCAN-D4": -6.8, "LC-ωPBE-D3(BJ)": 4.9, "ωB97M-V in C-PCM": 23.5}, "energy_without_thermal_terms_by_ωB97M-V_kJ_per_mol": -88.9, "centre": "Ge2", "centre's_charge": 1.93, "centre's_neighbours": [{"atoms": "Ge2–O5", "group": "O(Si), which leaves", "length_ang": 1.79, "bond_order": 0.69, "charge": -0.95, "hydrogen_bonds_accepted": 1}, {"atoms": "Ge2–F1", "group": "F", "length_ang": 1.763, "bond_order": 0.63, "charge": -0.57, "hydrogen_bonds_accepted": 0, "angle_from_the_leaving_atom": 122}, {"atoms": "Ge2–F3", "group": "F", "length_ang": 1.805, "bond_order": 0.55, "charge": -0.6, "hydrogen_bonds_accepted": 0, "angle_from_the_leaving_atom": 93}, {"atoms": "Ge2–F4", "group": "F", "length_ang": 1.773, "bond_order": 0.6, "charge": -0.56, "hydrogen_bonds_accepted": 1, "angle_from_the_leaving_atom": 117}, {"atoms": "Ge2–F7", "group": "F", "length_ang": 1.839, "bond_order": 0.5, "charge": -0.57, "hydrogen_bonds_accepted": 1, "angle_from_the_leaving_atom": 91}]}, {"point": "saddle 1", "what": "Between the two ends of its descents, Ge2–O8 forms and H23 moves from O8 to O11.", "unstable_mode_per_cm": "36i", "that_mode_mostly_changes": ["Ge2–O8"], "free_energy_at_25_C_kJ_per_mol": {"ωB97M-V": 7.1, "PBE0-D3(BJ)": 17.6, "r²SCAN-D4": 1.8, "LC-ωPBE-D3(BJ)": 15.2, "ωB97M-V in C-PCM": 23.0}, "energy_without_thermal_terms_by_ωB97M-V_kJ_per_mol": -66.4, "centre": "Ge2", "centre's_charge": 1.91, "centre's_neighbours": [{"atoms": "Ge2–O5", "group": "O(Si), which leaves", "length_ang": 1.828, "bond_order": 0.63, "charge": -0.94, "hydrogen_bonds_accepted": 1}, {"atoms": "Ge2–F1", "group": "F", "length_ang": 1.8, "bond_order": 0.56, "charge": -0.59, "hydrogen_bonds_accepted": 0, "angle_from_the_leaving_atom": 89}, {"atoms": "Ge2–F3", "group": "F", "length_ang": 1.806, "bond_order": 0.57, "charge": -0.57, "hydrogen_bonds_accepted": 1, "angle_from_the_leaving_atom": 156}, {"atoms": "Ge2–F4", "group": "F", "length_ang": 1.787, "bond_order": 0.58, "charge": -0.59, "hydrogen_bonds_accepted": 0, "angle_from_the_leaving_atom": 89}, {"atoms": "Ge2–F7", "group": "F", "length_ang": 1.759, "bond_order": 0.61, "charge": -0.58, "hydrogen_bonds_accepted": 0, "angle_from_the_leaving_atom": 104}, {"atoms": "Ge2–O8", "group": "OH₃", "length_ang": 2.976, "bond_order": 0.05, "charge": -0.57, "hydrogen_bonds_accepted": 0, "angle_from_the_leaving_atom": 75}], "other_changing_bonds": [{"atoms": "O8–H23", "length_ang": 1.092, "bond_order": 0.54}, {"atoms": "O11–H23", "length_ang": 1.363, "bond_order": 0.29}], "other_imaginary_modes_counted_as_real_per_cm": ["25i"]}, {"point": "intermediate 2", "what": "an adduct", "molecules": "GeSiH₅O₂F₄⁻ + 2 H₃O⁺ + H₂O", "free_energy_at_25_C_kJ_per_mol": {"ωB97M-V": -18.9, "PBE0-D3(BJ)": -2.5, "r²SCAN-D4": -23.7, "LC-ωPBE-D3(BJ)": -7.1, "ωB97M-V in C-PCM": 1.9}, "energy_without_thermal_terms_by_ωB97M-V_kJ_per_mol": -102.8, "centre": "Ge2", "centre's_charge": 1.85, "centre's_neighbours": [{"atoms": "Ge2–O5", "group": "O(Si), which leaves", "length_ang": 1.847, "bond_order": 0.59, "charge": -0.93, "hydrogen_bonds_accepted": 1}, {"atoms": "Ge2–F1", "group": "F", "length_ang": 1.796, "bond_order": 0.56, "charge": -0.61, "hydrogen_bonds_accepted": 0, "angle_from_the_leaving_atom": 97}, {"atoms": "Ge2–F3", "group": "F", "length_ang": 1.808, "bond_order": 0.54, "charge": -0.6, "hydrogen_bonds_accepted": 0, "angle_from_the_leaving_atom": 92}, {"atoms": "Ge2–F4", "group": "F", "length_ang": 1.857, "bond_order": 0.47, "charge": -0.57, "hydrogen_bonds_accepted": 1, "angle_from_the_leaving_atom": 94}, {"atoms": "Ge2–F7", "group": "F", "length_ang": 1.818, "bond_order": 0.52, "charge": -0.59, "hydrogen_bonds_accepted": 1, "angle_from_the_leaving_atom": 94}, {"atoms": "Ge2–O11", "group": "OH₂", "length_ang": 2.042, "bond_order": 0.38, "charge": -0.65, "hydrogen_bonds_accepted": 0, "angle_from_the_leaving_atom": 177}]}, {"point": "saddle 2", "what": "Between the two ends of its descents, H22 moves from O10 to O5.", "unstable_mode_per_cm": "410i", "that_mode_mostly_changes": ["O10–H22", "O5–H22"], "free_energy_at_25_C_kJ_per_mol": {"ωB97M-V": -28.9, "PBE0-D3(BJ)": -13.9, "r²SCAN-D4": -35.3, "LC-ωPBE-D3(BJ)": -18.9, "ωB97M-V in C-PCM": -14.7}, "energy_without_thermal_terms_by_ωB97M-V_kJ_per_mol": -101.5, "note": "By ωB97M-V, with the thermal terms, it lies under a neighbouring minimum, and so is no barrier from that side.", "centre": "Ge2", "centre's_charge": 1.87, "centre's_neighbours": [{"atoms": "Ge2–O5", "group": "OH(Si), which leaves", "length_ang": 1.901, "bond_order": 0.5, "charge": -0.87, "hydrogen_bonds_accepted": 0}, {"atoms": "Ge2–F1", "group": "F", "length_ang": 1.831, "bond_order": 0.5, "charge": -0.56, "hydrogen_bonds_accepted": 1, "angle_from_the_leaving_atom": 91}, {"atoms": "Ge2–F3", "group": "F", "length_ang": 1.803, "bond_order": 0.54, "charge": -0.59, "hydrogen_bonds_accepted": 0, "angle_from_the_leaving_atom": 87}, {"atoms": "Ge2–F4", "group": "F", "length_ang": 1.793, "bond_order": 0.57, "charge": -0.6, "hydrogen_bonds_accepted": 0, "angle_from_the_leaving_atom": 177}, {"atoms": "Ge2–F7", "group": "F", "length_ang": 1.806, "bond_order": 0.53, "charge": -0.58, "hydrogen_bonds_accepted": 1, "angle_from_the_leaving_atom": 90}, {"atoms": "Ge2–O11", "group": "OH₂", "length_ang": 2.022, "bond_order": 0.38, "charge": -0.66, "hydrogen_bonds_accepted": 0, "angle_from_the_leaving_atom": 88}], "other_changing_bonds": [{"atoms": "O5–H22", "length_ang": 1.181, "bond_order": 0.44}, {"atoms": "O10–H22", "length_ang": 1.238, "bond_order": 0.39}], "other_imaginary_modes_counted_as_real_per_cm": ["62i"]}, {"point": "intermediate 3", "what": "an adduct", "molecules": "GeSiH₆O₂F₄ + H₃O⁺ + 2 H₂O", "free_energy_at_25_C_kJ_per_mol": {"ωB97M-V": -26.1, "PBE0-D3(BJ)": -7.9, "r²SCAN-D4": -25.1, "LC-ωPBE-D3(BJ)": -14.1, "ωB97M-V in C-PCM": -6.5}, "energy_without_thermal_terms_by_ωB97M-V_kJ_per_mol": -111.1, "centre": "Ge2", "centre's_charge": 1.88, "centre's_neighbours": [{"atoms": "Ge2–O5", "group": "OH(Si), which leaves", "length_ang": 1.978, "bond_order": 0.41, "charge": -0.81, "hydrogen_bonds_accepted": 0}, {"atoms": "Ge2–F1", "group": "F", "length_ang": 1.795, "bond_order": 0.56, "charge": -0.61, "hydrogen_bonds_accepted": 0, "angle_from_the_leaving_atom": 89}, {"atoms": "Ge2–F3", "group": "F", "length_ang": 1.79, "bond_order": 0.58, "charge": -0.6, "hydrogen_bonds_accepted": 0, "angle_from_the_leaving_atom": 178}, {"atoms": "Ge2–F4", "group": "F", "length_ang": 1.794, "bond_order": 0.56, "charge": -0.59, "hydrogen_bonds_accepted": 0, "angle_from_the_leaving_atom": 86}, {"atoms": "Ge2–F7", "group": "F", "length_ang": 1.83, "bond_order": 0.5, "charge": -0.57, "hydrogen_bonds_accepted": 1, "angle_from_the_leaving_atom": 87}, {"atoms": "Ge2–O8", "group": "OH₂", "length_ang": 1.964, "bond_order": 0.43, "charge": -0.67, "hydrogen_bonds_accepted": 0, "angle_from_the_leaving_atom": 86}]}, {"point": "saddle 3", "what": "Between the two ends of its descents, Ge2–O5 breaks.", "unstable_mode_per_cm": "28i", "that_mode_mostly_changes": ["Ge2–O5"], "free_energy_at_25_C_kJ_per_mol": {"ωB97M-V": 7.7, "PBE0-D3(BJ)": 18.3, "r²SCAN-D4": 5.5, "LC-ωPBE-D3(BJ)": 15.4, "ωB97M-V in C-PCM": 23.7}, "energy_without_thermal_terms_by_ωB97M-V_kJ_per_mol": -70.0, "centre": "Ge2", "centre's_charge": 1.94, "centre's_neighbours": [{"atoms": "Ge2–O5", "group": "OH(Si), which leaves", "length_ang": 3.182, "bond_order": 0.03, "charge": -0.84, "hydrogen_bonds_accepted": 1}, {"atoms": "Ge2–F1", "group": "F", "length_ang": 1.755, "bond_order": 0.63, "charge": -0.57, "hydrogen_bonds_accepted": 0, "angle_from_the_leaving_atom": 171}, {"atoms": "Ge2–F3", "group": "F", "length_ang": 1.768, "bond_order": 0.62, "charge": -0.56, "hydrogen_bonds_accepted": 0, "angle_from_the_leaving_atom": 70}, {"atoms": "Ge2–F4", "group": "F", "length_ang": 1.786, "bond_order": 0.58, "charge": -0.6, "hydrogen_bonds_accepted": 0, "angle_from_the_leaving_atom": 76}, {"atoms": "Ge2–F7", "group": "F", "length_ang": 1.789, "bond_order": 0.58, "charge": -0.6, "hydrogen_bonds_accepted": 0, "angle_from_the_leaving_atom": 93}, {"atoms": "Ge2–O10", "group": "OH₂", "length_ang": 1.88, "bond_order": 0.54, "charge": -0.67, "hydrogen_bonds_accepted": 0, "angle_from_the_leaving_atom": 72}]}, {"point": "the products' complex", "molecules": "GeH₄O₂F₄ + SiH₄O + H₃O⁺ + H₂O", "free_energy_at_25_C_kJ_per_mol": {"ωB97M-V": -18.8, "PBE0-D3(BJ)": -2.7, "r²SCAN-D4": -19.1, "LC-ωPBE-D3(BJ)": -7.6, "ωB97M-V in C-PCM": 12.8}, "energy_without_thermal_terms_by_ωB97M-V_kJ_per_mol": -104.9, "centre": "Ge2", "centre's_charge": 1.88, "centre's_neighbours": [{"atoms": "Ge2–O5", "group": "OH(Si), which leaves", "length_ang": 4.043, "bond_order": 0, "charge": -0.84, "hydrogen_bonds_accepted": 2}, {"atoms": "Ge2–F1", "group": "F", "length_ang": 1.837, "bond_order": 0.49, "charge": -0.57, "hydrogen_bonds_accepted": 1}, {"atoms": "Ge2–F3", "group": "F", "length_ang": 1.797, "bond_order": 0.56, "charge": -0.6, "hydrogen_bonds_accepted": 0}, {"atoms": "Ge2–F4", "group": "F", "length_ang": 1.79, "bond_order": 0.57, "charge": -0.6, "hydrogen_bonds_accepted": 0}, {"atoms": "Ge2–F7", "group": "F", "length_ang": 1.787, "bond_order": 0.57, "charge": -0.6, "hydrogen_bonds_accepted": 0}, {"atoms": "Ge2–O8", "group": "OH₂", "length_ang": 1.984, "bond_order": 0.42, "charge": -0.66, "hydrogen_bonds_accepted": 0}, {"atoms": "Ge2–O9", "group": "OH₂", "length_ang": 1.972, "bond_order": 0.43, "charge": -0.66, "hydrogen_bonds_accepted": 0}]}], "barrier": {"at_25_C_kJ_per_mol": {"ωB97M-V": 33.8, "PBE0-D3(BJ)": 34.8, "r²SCAN-D4": 30.6, "LC-ωPBE-D3(BJ)": 34.5, "ωB97M-V in C-PCM": 44.4}, "range_over_the_methods_kJ_per_mol": 13.8, "that_range_as_percent_of_ωB97M-V's_barrier": 41, "by_ωB97M-V_it_runs": "from intermediate 3 to saddle 3", "its_parts_by_ωB97M-V_kJ_per_mol": {"energy_in_a_vacuum": 6.3, "the_continuum": 34.8, "zero_point_energy": -5.9, "thermal_enthalpy": -0.3, "minus_T_times_entropy": -1.1}, "the_same_rise_by_the_structures'_B3LYP-D4_kJ_per_mol": 32.3}, "rates": [{"celsius": 25, "barrier_by_ωB97M-V_kJ_per_mol": 33.8, "log10_of_the_rate_per_second_with_1_mol_per_L_of_etchant_with_its_parts_together": {"ωB97M-V": 6.9, "PBE0-D3(BJ)": 6.7, "r²SCAN-D4": 7.4, "LC-ωPBE-D3(BJ)": 6.7, "ωB97M-V in C-PCM": 5.0}}, {"celsius": 80, "barrier_by_ωB97M-V_kJ_per_mol": 40.7, "log10_of_the_rate_per_second_with_1_mol_per_L_of_etchant_with_its_parts_together": {"ωB97M-V": 6.8, "PBE0-D3(BJ)": 6.2, "r²SCAN-D4": 6.9, "LC-ωPBE-D3(BJ)": 6.3, "ωB97M-V in C-PCM": 4.8}}], "no_reactants'_complex": "By ωB97M-V at 25 °C, the lowest that was found lies above both the separate reactants and a saddle or held point that leads on from it, so it's left out, and the path starts from the separate reactants.", "another_path": {"mechanism": "associative: the centre takes a new group, and the bond breaks afterwards", "points": [{"point": "held point 2", "what": "No lower saddle was found for this part, in which Ge2–O11 forms and H15 moves from O8 to F7. In its place this is the structure relaxed with Ge2–O11 held apart, from which DFT falls to the bonded side when it's let go.", "force_left_on_that_bond_eV_per_ang": 0.04, "free_energy_at_25_C_kJ_per_mol": {"ωB97M-V": 42.7, "PBE0-D3(BJ)": 41.3, "r²SCAN-D4": 39.0, "LC-ωPBE-D3(BJ)": 43.2, "ωB97M-V in C-PCM": 52.7}, "energy_without_thermal_terms_by_ωB97M-V_kJ_per_mol": -17.0, "centre": "Ge2", "centre's_charge": 2.0, "centre's_neighbours": [{"atoms": "Ge2–O5", "group": "O(Si), which leaves", "length_ang": 1.728, "bond_order": 0.81, "charge": -0.94, "hydrogen_bonds_accepted": 1}, {"atoms": "Ge2–F1", "group": "F", "length_ang": 1.724, "bond_order": 0.69, "charge": -0.53, "hydrogen_bonds_accepted": 0, "angle_from_the_leaving_atom": 110}, {"atoms": "Ge2–F3", "group": "F", "length_ang": 1.727, "bond_order": 0.68, "charge": -0.53, "hydrogen_bonds_accepted": 0, "angle_from_the_leaving_atom": 114}, {"atoms": "Ge2–F4", "group": "F", "length_ang": 1.73, "bond_order": 0.68, "charge": -0.54, "hydrogen_bonds_accepted": 0, "angle_from_the_leaving_atom": 112}, {"atoms": "Ge2–O11", "group": "OH₂", "length_ang": 3.459, "bond_order": 0, "charge": -0.71, "hydrogen_bonds_accepted": 1, "angle_from_the_leaving_atom": 72}]}, {"point": "intermediate 4", "what": "an adduct", "molecules": "GeSiH₅O₂F₃ + HF + H₃O⁺ + 2 H₂O", "free_energy_at_25_C_kJ_per_mol": {"ωB97M-V": 10.3, "PBE0-D3(BJ)": 16.4, "r²SCAN-D4": 8.2, "LC-ωPBE-D3(BJ)": 16.0, "ωB97M-V in C-PCM": 31.7}, "energy_without_thermal_terms_by_ωB97M-V_kJ_per_mol": -65.1, "centre": "Ge2", "centre's_charge": 1.91, "centre's_neighbours": [{"atoms": "Ge2–O5", "group": "O(Si), which leaves", "length_ang": 1.778, "bond_order": 0.71, "charge": -0.95, "hydrogen_bonds_accepted": 1}, {"atoms": "Ge2–F1", "group": "F", "length_ang": 1.75, "bond_order": 0.65, "charge": -0.56, "hydrogen_bonds_accepted": 0, "angle_from_the_leaving_atom": 118}, {"atoms": "Ge2–F3", "group": "F", "length_ang": 1.815, "bond_order": 0.54, "charge": -0.57, "hydrogen_bonds_accepted": 1, "angle_from_the_leaving_atom": 94}, {"atoms": "Ge2–F4", "group": "F", "length_ang": 1.753, "bond_order": 0.64, "charge": -0.56, "hydrogen_bonds_accepted": 0, "angle_from_the_leaving_atom": 120}, {"atoms": "Ge2–O11", "group": "OH₂", "length_ang": 1.966, "bond_order": 0.44, "charge": -0.66, "hydrogen_bonds_accepted": 0, "angle_from_the_leaving_atom": 92}]}, {"point": "saddle 4", "what": "Between the two ends of its descents, Ge2–F7 forms and H20 moves from F7 to O9.", "unstable_mode_per_cm": "102i", "that_mode_mostly_changes": ["Ge2–F7"], "free_energy_at_25_C_kJ_per_mol": {"ωB97M-V": 20.8, "PBE0-D3(BJ)": 32.3, "r²SCAN-D4": 16.0, "LC-ωPBE-D3(BJ)": 28.7, "ωB97M-V in C-PCM": 35.0}, "energy_without_thermal_terms_by_ωB97M-V_kJ_per_mol": -52.6, "centre": "Ge2", "centre's_charge": 1.88, "centre's_neighbours": [{"atoms": "Ge2–O5", "group": "O(Si), which leaves", "length_ang": 1.763, "bond_order": 0.74, "charge": -0.97, "hydrogen_bonds_accepted": 0}, {"atoms": "Ge2–F1", "group": "F", "length_ang": 1.757, "bond_order": 0.62, "charge": -0.58, "hydrogen_bonds_accepted": 0, "angle_from_the_leaving_atom": 108}, {"atoms": "Ge2–F3", "group": "F", "length_ang": 1.827, "bond_order": 0.53, "charge": -0.57, "hydrogen_bonds_accepted": 1, "angle_from_the_leaving_atom": 93}, {"atoms": "Ge2–F4", "group": "F", "length_ang": 1.768, "bond_order": 0.61, "charge": -0.57, "hydrogen_bonds_accepted": 0, "angle_from_the_leaving_atom": 148}, {"atoms": "Ge2–F7", "group": "F", "length_ang": 2.82, "bond_order": 0.07, "charge": -0.57, "hydrogen_bonds_accepted": 2, "angle_from_the_leaving_atom": 77}, {"atoms": "Ge2–O11", "group": "OH₂", "length_ang": 1.957, "bond_order": 0.45, "charge": -0.66, "hydrogen_bonds_accepted": 0, "angle_from_the_leaving_atom": 87}], "other_changing_bonds": [{"atoms": "F7–H20", "length_ang": 1.229, "bond_order": 0.33}, {"atoms": "O9–H20", "length_ang": 1.132, "bond_order": 0.49}]}, "intermediate 2", "saddle 2", "intermediate 3", "saddle 3", "the products' complex"], "barrier_at_25_C_kJ_per_mol": {"ωB97M-V": 42.7, "PBE0-D3(BJ)": 41.3, "r²SCAN-D4": 39.0, "LC-ωPBE-D3(BJ)": 43.2, "ωB97M-V in C-PCM": 52.7}}, "other_minima": [{"point": "intermediate 5", "what": "an adduct", "molecules": "GeSiH₇O₃F₃ + HF + H₃O⁺ + H₂O", "free_energy_at_25_C_kJ_per_mol": {"ωB97M-V": -10.1, "PBE0-D3(BJ)": 6.1, "r²SCAN-D4": -11.5, "LC-ωPBE-D3(BJ)": 0.1, "ωB97M-V in C-PCM": 0.2}, "energy_without_thermal_terms_by_ωB97M-V_kJ_per_mol": -83.6, "centre": "Ge2", "centre's_charge": 1.85, "centre's_neighbours": [{"atoms": "Ge2–O5", "group": "O(Si), which leaves", "length_ang": 1.845, "bond_order": 0.58, "charge": -0.92, "hydrogen_bonds_accepted": 1}, {"atoms": "Ge2–F1", "group": "F", "length_ang": 1.791, "bond_order": 0.56, "charge": -0.6, "hydrogen_bonds_accepted": 0, "angle_from_the_leaving_atom": 94}, {"atoms": "Ge2–F3", "group": "F", "length_ang": 1.798, "bond_order": 0.55, "charge": -0.6, "hydrogen_bonds_accepted": 0, "angle_from_the_leaving_atom": 94}, {"atoms": "Ge2–F4", "group": "F", "length_ang": 1.793, "bond_order": 0.57, "charge": -0.6, "hydrogen_bonds_accepted": 0, "angle_from_the_leaving_atom": 96}, {"atoms": "Ge2–O9", "group": "OH₂", "length_ang": 1.988, "bond_order": 0.41, "charge": -0.67, "hydrogen_bonds_accepted": 0, "angle_from_the_leaving_atom": 90}, {"atoms": "Ge2–O10", "group": "OH₂", "length_ang": 2.035, "bond_order": 0.38, "charge": -0.65, "hydrogen_bonds_accepted": 0, "angle_from_the_leaving_atom": 175}], "imaginary_modes_counted_as_real_per_cm": ["62i"]}], "net_reaction": {"about": "That bond's reaction with the neutral reagent, between separate molecules in the continuum with no explicit water, each at 1 mol/L but for water, which is pure. Against eight measured equilibria, ωB97M-V's net reactions are 28 kJ/mol (109%) too favourable for the four in which HF replaces a borate's OH, and 6 (47%) off on average for the rest. Against the NBS tables (Wagman et al., J. Phys. Chem. Ref. Data 11, Suppl. 2, 1982), ωB97M-V in SMD hydrates a lone HF 14 kJ/mol (43%) too weakly, and a water 4 kJ/mol (16%) too strongly, which by itself makes the side with HF too high.", "smiles": "F + [F][Ge]([F])([F])[O][SiH3] >> O[SiH3] + [F][Ge]([F])([F])[F]", "free_energy_at_25_C_kJ_per_mol": {"ωB97M-V": -3.0, "PBE0-D3(BJ)": -2.0, "r²SCAN-D4": -7.4, "LC-ωPBE-D3(BJ)": -0.4, "CCSD(T)": 1.3, "ωB97M-V in C-PCM": 3.7}, "energy_without_thermal_terms_by_ωB97M-V_kJ_per_mol": 1.5}, "other_saddles_or_held_points": {"about": "These are the structures' own B3LYP-D4 energies, with no thermal terms, above the separate reactants. None is on the paths above.", "list": [{"between": ["intermediate 3", "an adduct"], "is_a_saddle": true, "energy_kJ_per_mol": -74.0, "changing_bonds_ang": ["O–H 1.20", "O–H 1.22"]}, {"between": ["the products' complex", "an adduct"], "is_a_saddle": true, "energy_kJ_per_mol": -56.0, "changing_bonds_ang": ["Ge–O 2.79"]}, {"between": ["intermediate 5", "intermediate 4"], "is_a_saddle": true, "energy_kJ_per_mol": -53.7, "changing_bonds_ang": ["Ge–O 2.87"]}]}, "starts_in_the_search": 8421, "doubts": ["Some of these results are doubtful; see the notes after them."], "series": ["Ge–OSiH₃, with OH or F on the centre, in which what changes is the number of F groups on the centre", "GeF₃–OSiH₃ with each etchant"], "structures_ang": {"the separate cluster": ["F -0.963 -2.183 -0.340", "Ge 0.368 -1.217 -0.880", "F 1.798 -2.154 -0.629", "F 0.198 -1.059 -2.593", "O 0.482 0.303 -0.101", "Si -0.317 1.358 0.927", "H 0.703 2.332 1.366", "H -1.404 2.023 0.177", "H -0.863 0.598 2.072"], "held point 1": ["F -1.250 3.437 -1.134", "Ge -0.414 1.928 -1.003", "F -1.640 0.757 -0.689", "F 0.244 1.591 -2.566", "O 0.758 1.983 0.254", "Si 2.426 1.841 0.439", "F 1.399 -0.905 -0.810", "O -0.039 -1.456 1.288", "O -0.267 -1.840 -2.222", "O -0.662 0.661 2.534", "O -2.017 -2.341 -0.166", "H 2.676 0.697 1.336", "H 3.055 1.656 -0.884", "H 2.878 3.102 1.064", "H 0.677 -1.301 -1.487", "H 0.607 -1.205 0.567", "H -0.292 -0.595 1.814", "H -0.862 -1.803 0.807", "H -1.008 -2.045 -1.598", "H -0.617 -1.190 -2.855", "H -0.269 0.710 3.421", "H -0.256 1.389 2.030", "H -2.832 -1.812 -0.135", "H -2.294 -3.258 -0.006"], "intermediate 1": ["F -0.267 0.919 3.628", "Ge -0.040 -0.124 2.225", "F -0.533 -1.551 3.215", "F 1.529 -0.882 1.896", "O -1.345 -0.388 1.029", "Si -2.795 -1.214 1.258", "F 0.548 1.366 1.321", "O 2.013 1.547 -0.781", "O 0.029 1.821 -2.462", "O 2.081 -1.054 -0.858", "O -0.415 -0.560 -1.437", "H -2.563 -2.674 1.264", "H -3.420 -0.775 2.524", "H -3.632 -0.836 0.098", "H 1.498 1.561 0.081", "H 1.330 1.773 -1.495", "H 2.228 0.566 -0.910", "H 2.113 -1.287 0.090", "H -0.608 2.527 -2.256", "H 0.191 1.874 -3.419", "H 0.539 -0.869 -1.285", "H 2.681 -1.657 -1.327", "H -0.811 -0.429 -0.518", "H -0.353 0.346 -1.880"], "saddle 1": ["F 1.201 -2.011 -1.422", "Ge 1.556 -0.283 -1.067", "F 0.966 0.073 -2.737", "F 1.271 1.442 -0.697", "O 1.384 -0.654 0.714", "Si 1.278 -2.169 1.430", "F 3.294 -0.270 -1.340", "O -1.376 -0.213 -0.560", "O -1.714 1.648 1.252", "O 0.647 1.249 2.217", "O -1.721 0.641 -2.826", "H -0.003 -2.828 1.091", "H 1.327 -1.896 2.885", "H 2.424 -3.015 1.033", "H -1.855 2.523 0.851", "H -0.289 1.489 1.887", "H -2.283 0.092 -3.398", "H -1.865 -1.028 -0.349", "H -1.580 0.486 0.142", "H -2.445 1.525 1.884", "H 1.005 0.506 1.583", "H 1.216 2.036 2.126", "H -1.635 0.146 -1.559", "H -0.802 0.510 -3.140"], "intermediate 2": ["F 0.355 1.992 2.122", "Ge -0.158 0.393 1.484", "F -1.815 0.581 2.182", "F -0.564 -1.381 1.117", "O -0.709 0.986 -0.177", "Si -2.290 1.285 -0.637", "F 1.543 0.052 0.940", "O -0.085 -2.335 -1.183", "O 2.069 -1.018 -1.442", "O 0.964 1.246 -2.016", "O 0.438 -0.354 3.288", "H -2.213 1.622 -2.078", "H -3.128 0.081 -0.448", "H -2.856 2.429 0.113", "H 2.169 -0.768 -0.495", "H -0.352 -1.978 -0.272", "H -0.754 -2.040 -1.831", "H 0.813 -1.873 -1.406", "H 1.519 0.399 -1.959", "H 2.909 -1.405 -1.743", "H 1.557 2.005 -1.864", "H 0.278 1.183 -1.213", "H 0.158 0.169 4.061", "H 0.151 -1.270 3.456"], "saddle 2": ["F -0.666 -1.684 1.160", "Ge -0.228 0.028 1.638", "F -1.904 0.416 2.177", "F 0.238 -0.493 3.289", "O -0.732 0.669 -0.080", "Si -2.317 0.997 -0.576", "F 1.481 -0.130 1.076", "O -0.006 -2.594 -1.144", "O 2.148 -1.311 -1.269", "O 0.916 1.028 -1.811", "O 0.257 1.933 2.114", "H -2.190 1.274 -2.023", "H -3.168 -0.187 -0.347", "H -2.840 2.185 0.129", "H 2.233 -1.030 -0.333", "H -0.351 -2.271 -0.255", "H -0.623 -2.282 -1.834", "H 0.917 -2.115 -1.281", "H 1.513 0.238 -1.817", "H 2.978 -1.748 -1.522", "H 1.475 1.799 -1.615", "H 0.107 0.850 -0.891", "H -0.379 2.373 2.707", "H 1.139 2.056 2.510"], "intermediate 3": ["F -0.111 -1.139 -2.757", "Ge 0.024 -1.493 -1.002", "F 1.332 -2.692 -1.242", "F -1.306 -2.697 -1.033", "O -1.381 -0.143 -0.664", "Si -3.067 -0.359 -0.851", "F 0.194 -1.633 0.815", "O 1.289 0.007 -0.928", "O -0.649 2.033 0.602", "O 0.677 0.489 2.213", "O 3.001 0.381 1.046", "H -3.304 -0.882 -2.208", "H -3.620 1.000 -0.680", "H -3.565 -1.273 0.194", "H 0.389 -0.382 1.813", "H 2.001 0.075 -0.219", "H 3.583 -0.349 1.318", "H 1.690 0.222 -1.789", "H -1.387 2.554 0.961", "H -0.106 2.655 0.087", "H 0.175 1.190 1.673", "H 1.646 0.558 1.931", "H 3.574 1.160 0.944", "H -1.078 0.718 -0.225"], "saddle 3": ["F 2.942 0.605 2.408", "Ge 1.772 0.527 1.103", "F 2.220 1.634 -0.201", "F 2.573 -0.819 0.244", "O -0.076 0.034 -1.441", "Si 0.718 0.465 -2.855", "F 0.686 1.774 1.785", "O -1.916 0.267 2.120", "O -1.969 1.231 -0.286", "O 0.444 -0.722 1.565", "O -0.076 -2.430 -0.303", "H 0.016 -0.129 -4.017", "H 0.652 1.939 -2.911", "H 2.114 -0.020 -2.821", "H -0.111 -0.919 -1.172", "H -2.612 -0.382 2.320", "H -1.943 0.922 2.839", "H -1.795 2.191 -0.265", "H -1.999 0.897 0.677", "H -1.172 0.763 -0.772", "H 0.279 -1.475 0.899", "H -0.452 -0.344 1.848", "H -0.904 -2.932 -0.220", "H 0.608 -3.077 -0.544"], "the products' complex": ["F 0.515 -0.374 -2.717", "Ge -1.033 -0.736 -1.796", "F -2.411 -1.050 -0.686", "F -2.009 0.201 -2.967", "O -0.440 1.046 1.784", "Si -1.395 0.091 2.801", "F -1.225 -2.297 -2.645", "O -0.689 0.975 -0.854", "O 0.140 -1.619 -0.478", "O 2.358 0.974 -1.556", "O 1.880 -0.047 0.712", "H -0.968 0.303 4.202", "H -1.135 -1.293 2.357", "H -2.820 0.449 2.633", "H 1.671 0.479 -2.103", "H -0.637 0.984 0.150", "H 1.261 0.456 1.288", "H -1.305 1.680 -1.122", "H 0.847 -1.077 -0.004", "H -0.356 -2.105 0.205", "H 3.244 0.741 -1.892", "H 2.261 0.616 -0.588", "H -0.349 1.989 2.007", "H 2.596 -0.389 1.272"], "held point 2": ["F -1.728 2.138 -0.806", "Ge -1.307 2.097 0.865", "F 0.043 3.149 1.098", "F -2.627 2.826 1.713", "O -1.019 0.471 1.375", "Si -0.384 -0.296 2.745", "F 0.449 -2.840 -0.356", "O 2.199 -1.257 0.227", "O -0.428 0.232 -2.694", "O -1.340 -1.358 -0.810", "O 1.469 0.902 -0.816", "H -1.267 -0.007 3.894", "H 0.980 0.218 2.984", "H -0.384 -1.730 2.403", "H 1.475 -1.979 -0.026", "H 1.930 -0.345 -0.230", "H -0.512 -2.078 -0.598", "H 3.057 -1.539 -0.134", "H -1.034 0.957 -2.922", "H -0.168 -0.172 -3.537", "H -1.045 -0.778 -1.581", "H -1.394 -0.753 -0.038", "H 0.844 0.718 -1.558", "H 2.192 1.425 -1.195"], "intermediate 4": ["F 1.117 3.121 0.294", "Ge 0.313 1.566 0.265", "F 0.415 1.419 2.071", "F -1.434 1.438 0.333", "O 1.296 0.115 -0.031", "Si 2.621 -0.470 0.829", "F -1.782 -1.970 1.018", "O -0.413 -1.637 -1.099", "O -1.523 0.042 -2.736", "O -0.925 -0.835 2.933", "O 0.040 1.856 -1.661", "H 3.436 0.675 1.290", "H 2.154 -1.274 1.978", "H 3.370 -1.313 -0.126", "H -1.408 -1.447 1.855", "H 0.337 -1.056 -0.776", "H -0.997 -1.794 -0.287", "H -0.928 -1.067 -1.764", "H -1.403 -0.137 -3.684", "H -2.471 0.226 -2.615", "H -1.648 -0.580 3.530", "H -0.460 -0.002 2.700", "H 0.857 1.933 -2.188", "H -0.563 1.190 -2.127"], "saddle 4": ["F 2.896 -1.503 0.900", "Ge 1.503 -0.939 -0.010", "F 2.428 0.193 -1.104", "F 1.402 -2.097 -1.343", "O 0.750 0.376 0.891", "Si 0.944 2.024 0.893", "F -0.737 -0.277 -1.589", "O -2.496 0.335 -0.016", "O 0.671 0.987 -2.990", "O -1.777 -0.977 2.091", "O 0.268 -2.141 0.918", "H 2.357 2.389 1.153", "H 0.083 2.527 1.987", "H 0.509 2.608 -0.397", "H 1.532 0.843 -2.528", "H -2.255 -0.132 0.859", "H -2.522 1.296 0.147", "H -2.459 -1.563 2.461", "H -1.741 0.128 -0.708", "H -0.069 0.400 -2.368", "H -0.033 -2.918 0.414", "H -1.476 -0.419 2.830", "H -0.527 -1.725 1.384", "H 0.749 0.584 -3.875"], "intermediate 5": ["F 1.579 0.612 0.208", "Ge 0.278 0.492 1.432", "F -0.875 0.088 2.752", "F 0.677 2.085 2.153", "O -1.036 1.117 0.297", "Si -2.686 1.163 0.588", "F -0.327 1.926 -1.854", "O 0.929 -1.987 -1.608", "O -0.056 -1.354 0.775", "O 1.681 -0.373 2.626", "O 0.987 0.113 -3.056", "H -2.981 2.043 1.740", "H -3.203 -0.200 0.837", "H -3.281 1.719 -0.647", "H -0.609 1.587 -0.924", "H 0.395 -2.696 -2.009", "H 1.827 -2.353 -1.523", "H 0.950 -0.751 -2.489", "H 0.180 -2.069 1.393", "H 0.340 -1.589 -0.118", "H 2.602 -0.175 2.371", "H 1.602 -0.169 3.576", "H 0.450 0.838 -2.595", "H 0.578 -0.067 -3.924"]}, "notes_on_the_results": {"doubts": ["For saddle 3: the surface is so flat that the vibrations don't confirm it as a saddle."]}, "run_times": ["search by a learned potential (OrbMol-v2) plus a model of solvation (24 atoms): 559 s on 32 vCPUs (AMD EPYC).", "convergence of saddles, with the descents to their ends, by B3LYP-D4 in C-PCM water, in PySCF, 9 runs (24 atoms): 344 to 812 s each on 8 vCPUs (AMD EPYC, Intel Xeon).", "relaxation of the lowest candidates by B3LYP-D4 in C-PCM water, in PySCF, 7 runs (24 atoms): 329 to 457 s each on 8 vCPUs (AMD EPYC, Intel Xeon).", "vibrations by B3LYP-D4 in C-PCM water, in PySCF, 13 runs (24 atoms): 547 to 964 s each on 16 vCPUs (AMD EPYC, Intel Xeon).", "def2-TZVPD single points in PySCF, in four functionals in SMD water, and in ωB97M-V also in C-PCM and a vacuum, 19 runs (2 to 24 atoms): 11 to 1,210 s each on 4 vCPUs (AMD EPYC, Intel Xeon).", "search by a learned potential (OrbMol-v2) plus a model of solvation, 4 runs (2 to 9 atoms): 11 to 127 s each on 4 vCPUs (AMD EPYC).", "relaxation of the lowest candidates by B3LYP-D4 in C-PCM water, in PySCF, 5 runs (2 to 15 atoms): 12 to 457 s each on 4 vCPUs (AMD EPYC, Intel Xeon).", "vibrations by B3LYP-D4 in C-PCM water, in PySCF, 5 runs (2 to 15 atoms): 7 to 311 s each on 4 vCPUs (AMD EPYC).", "search by a learned potential (OrbMol-v2) plus a model of solvation (15 atoms): 392 s on 16 vCPUs (AMD EPYC)."]}